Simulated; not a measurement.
{"fragment": "NH2", "formula": "H2N", "covered_by": "PF3*, 3 in the cell, or 2.9 a nm²", "face": "Ir(111)", "about": "Part of a network of reactions for the thermal atomic layer deposition of Ir on itself. The slab was cut from the crystal at rev-vdW-DF2's lattice (a = 3.859 Å), and is 11.1 Å thick, with its lowest 67% of atoms held. In rev-vdW-DF2's tests of this slab with Cl, CO and an adatom, a finer k-mesh than the energies' moved an energy of adsorption by up to 0.02 eV (1.0%), a wider cell (where the site was the same) by 0.05 eV (2.3%), and more held layers by 0.06 eV (2.9%), where the percentages are of those energies' mean size.", "method": "Plane-wave PAW DFT in our DFT code. rev-vdW-DF2 made the structures and vibrations, from starts that learned potentials proposed, and r²SCAN+rVV10, optB88-vdW and RPBE are single points on those structures. optB88-vdW is close kin to rev-vdW-DF2, so their agreement shows little. RPBE has no dispersion, so it binds large fragments too weakly, to the slab and to each other. A star marks what is adsorbed. Energies are electronic, with no zero-point energy unless they say so. PET-MAD ran with D3 dispersion. The slab is Ir96, with its lowest 64 atoms held, in a cell of 1.03 nm² by 27.5 Å, with a dipole correction. Its k-mesh is 2×2 shifted for structures and 3×3 shifted for energies, which are extrapolated from a Gaussian smearing of 0.2 eV. Each energy had a search for lower electronic states. rev-vdW-DF2's also tested for a magnet, and the other methods have spin only where it found one. In a bond or a structure the slab's atoms are marked (s) and the layer's (l), and z is from the slab's highest atom under the layer alone. Atoms count as bonded within 1.22 times the sum of their covalent radii plus 0.1 Å, and hollows of different stacking aren't told apart. Wavenumbers are with the slab held still, so by the reduced mass the stretch of a bond to one of its atoms is too low, by up to about half where that atom is much the lighter. The layer is held still too, so the stretch of a heavy atom's bond to one of its light atoms can be several times too low. The layer's copies are spectators, and whatever the equation names is added to them. Every structure has that same count, which stay whole on the slab but are arranged anew, and its energy is taken against the layer alone, as its own search arranged it, which needn't be the lowest way. What is added can squeeze the spectators into the rest of a small cell, which can cost more than on a wide face at this coverage. Only a metal atom that is added, bare or in a complex, may bond to spectators, and not if one of its ligands is their like. Any other bond to one counts as another species, and so as another step. Whether such a layer would form, or last at a process's temperature, isn't tested here.", "the_layer_alone_in_rev-vdW-DF2": {"copies_by_their_bonds": {"P to 1 Ir": 3}}, "known_errors": ["Against 9 binding energies of H, O and small molecules on Ru, Rh and Ir, derived from measurements, the mean absolute error was 0.33 eV (29% of the mean size) in rev-vdW-DF2, 0.49 (43%) in r²SCAN+rVV10, 0.33 (29%) in optB88-vdW and 0.29 (25%) in RPBE. In rev-vdW-DF2, all of them were too strong. RPBE's error is mostly that of NH₃ and two alkanes, which it binds too weakly or not at all. In rev-vdW-DF2, 7 differences between them of over 0.2 eV (0.61 on average) were 25% off, and 100% had the right sign. So rev-vdW-DF2 missed our pass mark (0.2 eV and 25%, with differences under 50% off and 85% right in sign). Trends between faces are barely tested. No measured case had a halogen, a precursor or a large ligand, or was on Mo or a compound.", "That check is of clean faces. Among spectators only two values were checked, water's binding among O on Ru and CO's barrier to burning among O on Rh (with 0.44 of a layer, against the measured 0.5), and the mean absolute error was 0.18 eV (20% of the mean size) in rev-vdW-DF2, 0.33 (37%) in r²SCAN+rVV10, 0.18 (21%) in optB88-vdW and 0.27 (30%) in RPBE. These are too few for a pass.", "A lower arrangement may exist. A fragment that is no step's reactant has seldom had such a start.", "Of 161 random states and tops on covered faces, a search twice as long from another seed found one lower by over 0.1 eV for 29 (18%), by 1.12 eV at most, and only a higher one for 25. It found one for 1 of the 2 that had none.", "In 14 random cases with no spin in the narrower cells, VASP's r²SCAN+rVV10 gave the saddles' heights over their two ends within 0.008 eV of this program's on average (1.0% of their mean size), and 0.04 eV at worst."], "search": "The learned potential PET-MAD relaxed 72 starts, and then 32 changes to the lowest. Some were set aside, as it bonded to a spectator (1 start). Another learned potential relaxed the lowest again. DFT relaxed 5 of the proposed structures.", "reaction": "NH3(g) → NH2* + 0.5 H2(g)", "its_energy_eV": {"covered": {"rev-vdW-DF2": -0.45, "r²SCAN+rVV10": -0.53, "optB88-vdW": -0.45, "RPBE": 0.17, "range": "0.70 eV, 175% of their mean size (0.08 eV without RPBE)", "signs": "differ, but only by RPBE's"}, "clean": {"rev-vdW-DF2": -0.5, "r²SCAN+rVV10": -0.61, "optB88-vdW": -0.47, "RPBE": 0.08}}, "rise_from_the_clean_face_eV": {"rev-vdW-DF2": 0.05, "r²SCAN+rVV10": 0.07, "optB88-vdW": 0.02, "RPBE": 0.09, "range": "0.07 eV, of values near zero (0.05 eV without RPBE)", "signs": "too near zero to tell"}, "in_rev-vdW-DF2": {"bonded": "N to 2 Ir", "bonded_on_the_clean_face": "N to 2 Ir", "bonds_to_the_slab_Å": {"N1–Ir(s)": [2.09, 2.1]}, "own_bonds_Å": {"N1–H2": 1.02, "N1–H3": 1.02}, "bader_charge_e": -0.18, "bader_charges_e": {"N1": -0.97, "H2": 0.39, "H3": 0.4}, "work_function_eV": {"the_layer_alone": 5.55, "with_it": 5.22}, "wavenumbers_cm-1": "232 339 506 725 769 821 1502 3329 3429", "to_the_nearest_spectators_Å": ["H3–F(l) 2.22", "H2–F(l) 2.92", "N1–F(l) 4.84"], "structure_Å": "N1 0.00 0.00 1.47; H2 -0.02 0.84 2.06; H3 0.01 -0.83 2.07; Ir(s) 1.35 0.02 -0.14; Ir(s) -1.34 -0.01 -0.12; F(l) 1.45 -2.26 2.96; F(l) 0.72 3.53 2.93; F(l) 4.18 1.96 2.93"}, "run_times": ["a search for a fragment's layers with the learned potential PET-MAD (128 atoms): 2,328 s on 16 vCPUs (AMD EPYC).", "anneals by molecular dynamics, and relaxations with a learned potential, and not DFT (108 atoms): 124 s on one shared H100.", "relaxations with a learned potential, and not DFT, 2 runs (108 to 111 atoms): 2 to 3 s each on one shared H100.", "rev-vdW-DF2 relaxation of a slab in our DFT code, 10 runs (108 to 111 atoms): 72 to 528 s each on 16 vCPUs (AMD EPYC, Intel Xeon).", "rev-vdW-DF2 single point on a slab in our DFT code, with a search for lower electronic states, 3 runs (108 to 111 atoms): 36 to 747 s each on 16 vCPUs (AMD EPYC).", "a search for a fragment's poses with the learned potential PET-MAD (99 atoms): 102 s on 16 vCPUs (AMD EPYC).", "a search for a fragment's poses among spectators with the learned potential PET-MAD (111 atoms): 314 s on 16 vCPUs (AMD EPYC).", "r²SCAN+rVV10 single point on a slab in our DFT code, with a search for lower electronic states, 2 runs (108 to 111 atoms): 253 to 1,124 s each on 16 vCPUs (AMD EPYC, Intel Xeon).", "optB88-vdW single point on a slab in our DFT code, with a search for lower electronic states, 2 runs (108 to 111 atoms): 64 to 94 s each on 16 vCPUs (AMD EPYC, Intel Xeon).", "RPBE single point on a slab in our DFT code, with a search for lower electronic states, 2 runs (108 to 111 atoms): 71 to 95 s each on 16 vCPUs (AMD EPYC).", "rev-vdW-DF2 force constants of an adsorbate by finite differences in our DFT code (111 atoms): 483 s on 16 vCPUs (AMD EPYC)."]}